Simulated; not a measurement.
{"formula": "CaGe2O5", "space_group": "Pbam", "property": "point defect", "of": {"defect": "Ca vacancy"}, "method": {"name": "HSE06 supercell at one k-point, with the atoms held where r²SCAN left them after a search in PBEsol, and corrected for its size", "program": "VASP 6.6.1, with our DFT code for the band gap and the permittivities, and pydefect 0.10.1 for the correction", "known_error": "This sort of defect wasn't checked systematically, but donors' levels deeper than 0.1 eV were 0.3 eV from measured ones on average, and anion vacancies' 0.5 eV; it binds localised holes less deeply than our study in r²SCAN, by up to 2 eV in the widest gaps."}, "notes": ["Charges from +4 to −2 were calculated, in a supercell of 128 atoms whose images lie 11.4 Å apart. There, at one mean-value k-point, away from Γ, VASP relaxed 65 defect structures with PBEsol, and then, with r²SCAN, the best at each charge that the defect held. A relaxation stops, often at its first step in the second functional, once it is predicted to gain under 4 meV more in the first or 8 meV in the second, and that gain is counted. One that runs out of steps may have up to 50 meV left. The size correction (after Kumagai and Oba) uses a static permittivity of 9.2 to 10.8 by axis.", "The remaining notes are on the crystal's structure and ground state.", "The measured crystal that matches it was made under high pressure, and may be only metastable at normal pressure.", "The gap in r²SCAN is typically 20 to 30% too narrow, by our tests."], "caution": "Some of these results are doubtful; see the notes after them.", "structure": {"cell": {"a": 7.314, "b": 8.294, "c": 5.722}, "sites": [["Ca", "4g", 0.1352, 0.3337, 0], ["Ge", "4e", 0, 0, 0.2466], ["Ge", "4h", 0.1086, 0.6458, 0.5], ["O", "4f", 0, 0.5, 0.2918], ["O", "4g", 0.1573, 0.0552, 0], ["O", "4h", 0.1567, 0.0719, 0.5], ["O", "8i", 0.1057, 0.7926, 0.2602]], "relaxed_in": "r²SCAN", "starting_structure": "a measured one from the Crystallography Open Database"}, "values": {"stable_charges": null, "transition_levels": null}, "ground_state": {"method": "r²SCAN", "program": "our DFT code", "energy_above_hull_meV_per_atom": 0, "magnetic_order": "none"}, "notes_on_the_results": {"notes": ["VASP then ran HSE06 on eight of the defect's structures and on the perfect cell, with the atoms held. Those are the states that were stable in r²SCAN or might become so, and the hybrid hasn't tested any other charge. The valence-band top is the perfect cell's highest level, moved by r²SCAN's step from its k-point to the true top, and the gap of 4.9 eV is HSE06's by our DFT code.", "Its levels in HSE06 aren't settled, since not every run finished soundly.", "Counting from the valence-band top, the study from r²SCAN's energies, in the same gap, has (+3/+2) at 1.21 eV; (+2/−1) unsettled at 1.36 eV; (−1/−2) at 2.07 eV. That study's energy at a charge of −1 isn't plain r²SCAN's, whose self-interaction tends to spread a carrier. The trapped hole's energy is taken from its orbital, as calculated in the same structure without that carrier.", "These further numbers aren't settled. By HSE06's own states, at +3, +2, +1, 0, −1 and −2, (+3/+2) lies 1.23 eV above the valence-band top, (+2/+1) lies 1.47 eV above the valence-band top, the metastable (−1/−2) lies 1.51 eV above the valence-band top and (+1/−2) lies 1.67 eV above the valence-band top."]}, "run_times": {"this_property": ["Our DFT code, r²SCAN single point (32 atoms, 24 k-points): 15 s on 4 vCPUs (AMD EPYC).", "Our DFT code, HSE06 single point with band energies (32 atoms, 16 k-points, bands at 1 k-point): 75 s on 16 vCPUs (AMD EPYC).", "Our DFT code, r²SCAN single point with band energies (32 atoms, 60 k-points, bands at 4 k-points): 20 s on 4 vCPUs (AMD EPYC).", "Our DFT code, r²SCAN DFPT Γ-point phonons, permittivity and Born charges with their ground state (32 atoms, 24 k-points, further k-points of its own for the field's response): 90 s on 16 vCPUs (AMD EPYC).", "pydefect, finite-size charge corrections, 72 runs: 2 to 4 s each on 4 vCPUs, summing to 3.0 min.", "Its runs, timed or not, include those on the perfect crystal, and the semilocal search for the defect's structures."]}}